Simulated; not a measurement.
{"formula": "Ba3Pt7Al2", "space_group": "R-3m", "property": "optical response and colour of a metal", "method": {"name": "r²SCAN", "program": "dft", "known_error": "In our tests on 21 metals, its reflectance near 633 nm missed the measured one by 4 percentage points in the median, but by 19 to 28 in copper, TiN and AuAl₂, and in an earlier test by 38 in VN."}, "notes": ["The spectrum is that of independent particles, without local fields or spin–orbit coupling. The free electrons' damping isn't calculated, but taken as 0.1 eV. The transitions between bands are smeared by 0.1 eV, and their lifetimes, which would smooth peaks and dips, are left out.", "A reflectance is a flat surface's at normal incidence, and the colour is that of its mirror reflection in daylight. They and ε are means over polarisations. The film is free-standing and has that mean ε, and the sunlight is AM1.5G. The sphere is far smaller than the wavelength, and a value for a range is a mean over photon energy.", "The lowest plasmon is taken as the first energy at which ε₁ rises through zero with an ε₂ under 2, or under 5 if that zero is sharp. The strongest peak of energy loss can lie far higher. Over 8 eV ε₁ often grazes zero, so the plasmon can be many eV wide, and another zero could have counted. Its energy hasn't been tested against measurement."], "values": {"unscreened_plasma_energy_of_free_electrons_eV": 3.3, "least_unscreened_plasma_energy_over_polarisations_eV": 2.86, "polarisation_of_plasmon_and_onset": "along c", "lowest_plasmon_eV": 16.8, "interband_onset_eV": null, "reflectance_percent": {"450 nm": 51, "550 nm": 55, "633 nm": 56, "650 nm": 56}, "permittivity_at_633_nm": {"ε1": -2.7, "ε2": 19}, "interband_ε2": {"0.5 eV": 68, "0.75 eV": 44, "1 eV": 32, "1.25 eV": 28, "1.5 eV": 26, "2 eV": 18, "3 eV": 9.6, "5 eV": 6.5}, "plasmonic_quality_−ε1/ε2_at_633_nm": 0.15, "colour_CIELAB": {"L*": 79, "a*": 0, "b*": 4, "C*": 4}, "sunlight_absorbed_by_an_opaque_piece_percent": 42, "daylight_through_a_10_nm_film_percent": 27, "width_of_hyperbolic_range_eV": 0.0, "absorption_of_a_small_sphere_in_water_um2_per_um3": {"400 to 700 nm": 20, "700 to 1350 nm": 5.3}, "mean_interband_ε2_from_800_to_2500_nm": 37}, "structure": {"cell": {"a": 5.75, "c": 25.625}, "sites": [["Ba", "3a", 0, 0, 0], ["Ba", "6c", 0, 0, 0.1415], ["Pt", "3b", 0, 0, 0.5], ["Pt", "18h", 0.1635, 0.8365, 0.4075], ["Al", "6c", 0, 0, 0.3313]], "relaxed_in": "r²SCAN", "starting_structure": "a guess, made by putting other elements into another crystal's structure, and relaxing or resizing it with learned potentials"}, "ground_state": {"method": "r²SCAN", "program": "dft", "energy_above_hull_meV_per_atom": 1, "magnetic_order": "none"}, "notes_on_the_results": {"notes": ["The free electrons' plasma energy is 3.30 eV (2.9 across c and 4.0 along c). The plasmon is given for light polarised along c, where the crystal conducts best. That polarisation's ε₁ first rises through zero at 4.72 eV, but with an ε₂ of 5.2 that is too damped to count as a plasmon. The lowest zero that is sharp, or has little loss, is the plasmon at 16.80 eV.", "For light polarised along c, the ε₂ of the transitions between bands is already over 1 at 0.3 eV, the lowest energy that is looked at, so no onset is given. A clear window, in which it stays under 1 just above the plasmon, is looked for only where the plasmon lies under 5 eV.", "At 633 nm, by axis, ε is 0.58 + 19i across c and −9.4 + 17i along c. Depending on the polarisation, it reflects 53% across c and 64% along c, a contrast of 11 points.", "The absorption of a small sphere of it in water has no strong, clear peak between 0.5 and 5 eV, but rises to 62 μm² per μm³ by 5 eV. The sphere's plasmon needs ε₁ near −3.5 and a small ε₂.", "From 6.14 eV to 7.43 eV, ε₁ is negative for one polarisation and positive for another, and that is the widest of several such stretches. But to count as hyperbolic it has to be larger in size than ε₂ in both, and no such range is 0.05 eV wide. Within that stretch it comes nearest at 6.64 eV, where ε is 0.61 + 4.7i across c and −0.38 + 4.5i along c."]}, "run_times": {"this_property": ["r²SCAN single point with independent-particle optics (12 atoms, 256 k-points, 204 bands, k·p interpolation between the k-points): 2.3 min on 4 vCPUs (AMD EPYC)."]}}